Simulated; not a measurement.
{"formula": "C12H6Li2O4", "space_group": "P2_1/c", "property": "point defect", "of": {"defect": "H vacancy", "site": ["H", "4e", 0.497, 0.0545, 0.1673]}, "method": {"name": "r²SCAN+rVV10 supercell at one k-point, searched from several starting structures in PBEsol, corrected for its size, and set against HSE06's band edges", "program": "VASP 6.6.1, with our DFT code for the band edges and the permittivity, and pydefect 0.10.1 for the correction"}, "notes": ["The remaining notes are on the crystal's structure and ground state.", "The gap in r²SCAN+rVV10 is typically 20 to 30% too narrow, by our tests."], "caution": "Some of these results are doubtful; see the notes after them.", "values": {"host_band_gap_eV": 3.26, "stable_charges": [1, 0], "further_charges_may_be_stable": true, "transition_levels": [{"charges": "+1/0", "above_valence_band_eV": 0.59, "below_conduction_band_eV": 2.68}], "formation_energy_with_fermi_level_at_valence_band_top_eV": {"+1": 1.58, "0": 2.17}, "formation_energy_with_fermi_level_in_mid_gap_eV": 2.17, "growth_for_these_energies": {"chemical_potentials_from_elements_at_0_K_eV": {"H": -0.32}, "in_equilibrium_with": ["the phases into which the crystal would decompose, in its place", "elemental C", "solid CH₄ from the Materials Project"]}, "unpaired_electrons": {"+1": 0, "0": 1}, "capture_of_a_carrier": {"charge_before": 1, "captures": "electron", "zero_phonon_line_eV": 2.68, "relaxation_energy_eV": 0.3, "mean_phonon_energy_meV": 108, "huang_rhys_factor": 2.7, "classical_barrier_to_nonradiative_capture_eV": 4.81, "emission_peak_if_radiative_eV": 2.38, "emission_width_at_300_K_eV": 0.43}}, "structure": {"cell": {"a": 10.192, "b": 5.347, "c": 8.355, "beta": 100.76}, "sites": [["Li", "4e", 0.014, 0.1144, 0.147], ["H", "4e", 0.2732, 0.1774, 0.208], ["H", "4e", 0.2979, 0.6449, 0.4416], ["H", "4e", 0.497, 0.0545, 0.1673], ["C", "4e", 0.1401, 0.611, 0.1127], ["C", "4e", 0.2713, 0.5258, 0.0759], ["C", "4e", 0.3281, 0.2032, 0.6391], ["C", "4e", 0.3415, 0.6792, 0.9892], ["C", "4e", 0.4533, 0.2288, 0.1177], ["C", "4e", 0.4711, 0.6146, 0.9668], ["O", "4e", 0.0776, 0.0351, 0.6913], ["O", "4e", 0.1005, 0.6716, 0.5683]], "relaxed_in": "r²SCAN+rVV10", "starting_structure": "a measured one from the Crystallography Open Database"}, "ground_state": {"method": "r²SCAN+rVV10", "program": "our DFT code", "energy_above_hull_meV_per_atom": 140, "magnetic_order": "none"}, "notes_on_the_results": {"notes": ["Charges from +3 to −1 were calculated, in a supercell of 96 atoms whose images lie 9.9 Å apart. There, at one mean-value k-point, away from Γ, VASP relaxed twelve defect structures with PBEsol, and then, with r²SCAN+rVV10, the best at each charge that the defect held. A relaxation stops, often at its first step in the second functional, once it is predicted to gain under 4 meV more in the first or 8 meV in the second, and that gain is counted. One that runs out of steps may have up to 50 meV left. The size correction (after Kumagai and Oba) uses a static permittivity of 3.3 to 5.7 by axis. Of three sites it is on the one that is lowest at a charge of +1, by 1.33 and 1.34 eV in PBEsol. Its other charges were started only there, and on another site its levels may differ.", "Aligned by the mean electrostatic potential, HSE06's valence-band top lies 0.28 eV below r²SCAN+rVV10's, and its conduction-band bottom 0.34 eV above r²SCAN+rVV10's, whose gap is 2.64 eV with the supercell's settings. Unless it is said below, a deep level stays put while those edges move, so its depth changes by that edge's shift.", "It isn't clear whether one of its orbitals shifts with a band edge from r²SCAN to HSE06, which leaves its acceptor level (between 2.77 and 3.26 eV above the valence-band top) unsettled.", "At a charge of +1, one H atom nearby moves 1.8 Å, to lie between two empty sites, and then has 1 C at 1.09 Å, while 2 other H atoms move 1.0 to 1.2 Å towards the site, and two C have formed a bond of 1.61 Å. At a charge of 0, with one unpaired electron and 52% of the atoms' spin on three C, one H atom nearby moves 1.8 Å, to lie between two empty sites, and then has 1 C at 1.09 Å, while 2 other H atoms move 0.9 to 1.1 Å towards the site, and two C have formed a bond of 1.58 Å. At a charge of −1, one H atom nearby moves 1.8 Å, to lie between two empty sites, and then has 1 C at 1.08 Å, while one other H atom moves 0.9 Å towards the site, and two C have formed a bond of 1.58 Å.", "By these energies the crystal can't form from H₂ and O₂ at 1000 K and 1 bar (−0.71 eV for H and −1.10 eV for O), so, of the growths that its competing phases allow, the one that needs the least of those gases is taken, whether or not it is the best. These energies put the crystal 140 meV per atom above its competing phases of other formulas, so it is taken as level with them, which narrows the chemical potentials' range or fixes them.", "At a charge of +1 the defect can capture an electron from the conduction-band bottom, which frees 2.68 eV. The atoms then move, by 1.0 amu^½ Å in mass-weighted distance, and give 0.30 eV to phonons, so the emission peaks at 2.38 eV. Of that relaxation, 0.15 eV is the correction for the cell's size, mostly for the ions' polarisation beyond it. The motion and its forces are only those within the cell. By the forces that set off that motion, the phonons' mean energy is 108 meV, and so the Huang–Rhys factor is 2.7. That makes the band 0.42 eV wide at half its height in the cold, and 0.43 eV at 300 K. The two states' parabolas cross 4.8 eV up, which is the classical barrier to capture without light. Any error in HSE06's gap passes into these energies. Stiff modes rule the phonons' mean energy, so the Huang–Rhys factor is a lower bound. The electron is taken from its band's edge, though by this method it first traps itself in this crystal, by perhaps 0.20 eV, which would lower the zero-phonon line by as much. In our tests in GaN, this method's emission peaks were 0.15 to 0.9 eV too low.", "The energy at a charge of −1 turns on whether one of its orbitals shifts with a band edge from r²SCAN to HSE06, so neither that nor its levels are settled. Whether a charge more negative than 0 is stable isn't known, since that turns on an energy that this method can't give.", "These numbers aren't settled, and are only for information. With the Fermi level at the valence-band top, the formation energy came out at 4.93 eV at a charge of −1. Counted from the valence-band top, the runs put the level (0/−1) at 2.77 eV.", "No growth is in equilibrium with so unstable a crystal. Its own atoms' chemical potentials are on average 0.14 eV higher than those that are used, and one element's may be many times that, which would shift the formation energies, but not the levels.", "Only the nearest neighbours are listed, so longer bonds may be left out. HSE06 often makes so wide a gap too narrow, by a few tenths of an eV or, in the widest, by over 2 eV, so levels may lie further from one edge or both than is given, and one just inside the true gap may be missed. The edges' error also passes into the formation energies of charged states, and of those with a shallow or localised carrier.", "The remaining notes are on the crystal's structure and ground state.", "Its volume ends 5% smaller than in the measured structure from which it began."], "on_the_method": {"known_error": "This sort of defect wasn't checked systematically, but donors' levels deeper than 0.1 eV were 0.4 eV from measured ones on average, and anion vacancies' 0.6 eV; formation energies were 0.5 eV off for Schottky and Frenkel pairs, nearly all in halides, and a like calculation of neutral oxygen vacancies was 0.8 eV off."}}, "run_times": {"this_property": ["Our DFT code, r²SCAN single point, 2 runs (48 atoms): 7 s (24 k-points) and 11 s (96 k-points) on 16 vCPUs (AMD EPYC).", "Our DFT code, r²SCAN single point with band energies, 3 runs (48 atoms, 24 k-points): from 14 s (bands at 48 k-points) to 15 s (bands at 74 k-points) on 16 vCPUs (AMD EPYC), summing to 43 s.", "Our DFT code, HSE06 single point with band energies (48 atoms, 30 k-points, bands at 3 k-points): 6.1 min on 16 vCPUs (Intel Xeon).", "Our DFT code, r²SCAN single point with band energies (48 atoms, 50 k-points, bands at 4 k-points): 14 s on 16 vCPUs (Intel Xeon).", "Our DFT code, r²SCAN DFPT Γ-point phonons, permittivity and Born charges with their ground state (48 atoms, 36 k-points, further k-points of its own for the field's response): 3.9 min on 16 vCPUs (Intel Xeon).", "pydefect, finite-size charge corrections, 12 runs: 2 to 4 s each on 4 vCPUs (AMD EPYC), summing to 34 s.", "Its runs, timed or not, include those on the perfect crystal, and any on an element, but not those behind its hull of competing phases."]}}